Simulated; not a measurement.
{"formula": "WMn4Al3", "space_group": "P4/mmm", "property": "Bader charges", "method": {"name": "r²SCAN, with Bader's analysis of the density", "program": "our DFT code", "known_error": "In our tests on over 100 crystals, our DFT code's and VASP's mean charges of an element differed by 0.01 e in the median, and by about 0.3 e at most, in perchlorates, where our DFT code's match a calculation with all the electrons."}, "notes": ["Sites are numbered by element in the order of the structure's list, and are given only where an element's atoms differ by 0.05 e or more.", "A Bader charge is not an oxidation state: in a salt it's usually smaller, and in an alloy it also counts how the atoms share the space.", "Our own script averages the atoms' charges, and gives any maximum of the density on a bond between two like atoms of a non-metal or metalloid to those atoms.", "Electrons between the atoms, as in an electride, count as an atom's unless the density has a maximum there.", "The values leave out spin–orbit coupling.", "The remaining notes are on the crystal's structure and ground state.", "r²SCAN can give a metal moments that are too large, or that the real one lacks, and can choose the wrong order.", "r²SCAN's large moments on Mn made several metals' volumes over 5% too large in our tests."], "values": {"mean_charges_e": {"W": 0.11, "Mn": -0.78, "Al": 1.01}, "charges_of_unlike_sites_e": {"Mn1": -0.99, "Mn2": -0.58, "Al1": 0.6, "Al2": 1.21}, "mean_basin_volumes_Å3": {"W": 15.1, "Mn": 15.4, "Al": 9.7}}, "structure": {"cell": {"a": 2.959, "c": 12.08}, "sites": [["W", "1a", 0, 0, 0], ["Mn", "2h", 0.5, 0.5, 0.1194], ["Mn", "2h", 0.5, 0.5, 0.369], ["Al", "1b", 0, 0, 0.5], ["Al", "2g", 0, 0, 0.234]], "relaxed_in": "r²SCAN", "starting_structure": "a calculated one from the Alexandria database"}, "ground_state": {"method": "r²SCAN", "program": "our DFT code", "energy_above_hull_meV_per_atom": 101, "magnetic_order": "antiferromagnetic"}, "run_times": {"this_property": ["Our DFT code, r²SCAN single point with Bader charges (8 atoms, 864 k-points, spin-polarised): 2.0 min on 4 vCPUs (AMD EPYC)."]}}